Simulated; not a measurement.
{"formula": "ScMo2O6", "space_group": "P2_1", "property": "altermagnetism and spin splitting", "method": {"name": "r²SCAN+U (U = 2.7 eV on Mo)", "program": "dft", "known_error": "Its classing of a given order agreed with a second analysis for all 137 antiferromagnets in our tests, so it is as sure as the calculated order and structure."}, "notes": ["The remaining notes are on the crystal's structure and ground state.", "The gap in r²SCAN+U may be too narrow, but a U on Mo or W can also open a gap in a crystal that is really a metal.", "r²SCAN+U can choose the wrong magnetic order, or give one to a crystal that really has none.", "With a U, an order of the d orbitals can distort a crystal far more than it really does."], "caution": "The crystal's structure or ground state is in some doubt; see the notes after the results.", "structure": {"cell": {"a": 5.673, "b": 4.685, "c": 7.884, "beta": 92.06}, "sites": [["Sc", "2a", 0.2471, 0, 0.4994], ["Mo", "2a", 0.0832, 0.512, 0.8347], ["Mo", "2a", 0.425, 0.5086, 0.1751], ["O", "2a", 0.0547, 0.6817, 0.6106], ["O", "2a", 0.1237, 0.3132, 0.0638], ["O", "2a", 0.2161, 0.7904, 0.2497], ["O", "2a", 0.2885, 0.201, 0.7392], ["O", "2a", 0.3945, 0.7162, 0.9367], ["O", "2a", 0.4472, 0.3162, 0.3897]], "relaxed_in": "r²SCAN+U (U = 2.7 eV on Mo)", "starting_structure": "a calculated one from the Open Quantum Materials Database"}, "values": {"is_altermagnet": false, "largest_spin_moment_within_a_sphere_μB": 1.05, "best_other_order_less_best_altermagnet_meV_per_magnetic_atom": -8.9}, "ground_state": {"method": "r²SCAN+U", "program": "dft", "energy_above_hull_meV_per_atom": 33, "magnetic_order": "antiferromagnetic"}, "notes_on_the_results": {"notes": ["In the calculated order, spins are parallel out to 4.69 Å, and opposed in all of the Mo1–Mo2 pairs at 5.62 Å and in half of the Mo2–Mo2 pairs at 5.67 Å. An element's sites are numbered as they come in the structure. The real crystal's pattern can be another.", "It isn't an altermagnet, since a translation takes one spin's atoms to the other's, which makes the two spins' bands the same at every k-point. Of the orders that were searched, the best altermagnet lies 8.9 meV per Mo higher. That compares the best order of each sort on the structure and k-points of the search's rougher runs, and so leaves out what each gains by relaxing.", "The remaining notes are on the crystal's structure and ground state.", "The crystal's relaxation began in space group P2_1/c with 18 atoms in the primitive cell, and didn't keep that symmetry.", "A U works against bonds between atoms of Mo or W, and favours moments in their place: in our tests with r²SCAN, it removed the pairs of MoO₂'s measured structure, and took the real La₂Mo₂O₇ from 9 to 67 meV per atom above the hull. Here such atoms have moments and lie near enough to bond, so those moments, the structure and any gap may be false, and the crystal may seem more stable than it is."]}}